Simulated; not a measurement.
{"formula": "C9H11ClFNPd", "space_group": "P-1", "property": "orbital make-up of the electronic states", "method": {"name": "r²SCAN+rVV10, with Löwdin's projections of the states", "program": "our DFT code", "known_error": "In our tests on 61 crystals, our DFT code and VASP agreed within 0.05 eV on a centre and 1 point on a share nine times in ten, but another choice of orbitals often changes a share by 10 to 60% of itself, and typically moves a centre by 0.1 eV, or by 0.3 for an early metal's d and 0.7 for a metal's p."}, "notes": ["Our DFT code projects the states on free atoms' orbitals, made orthogonal by Löwdin's method, and our own script averages over energy, so counts and shares are approximate.", "A shell's centre is the mean energy of the middle 80% of its filled states, over all its element's atoms, and its marks are the means around their 10% and 90% points. Its count includes its share of the bonds, so a formally empty shell has one too.", "What a shell has below the lowest energy that is counted, as in the 2s bands of N, O and F, is left out, so its count can be short.", "Energies are from the valence-band top, and states are counted down to −12 eV. A shell may have gaps between its marks, so its centre is a mean and needn't be a level. Weight in a distant band can pull a mark far out, and the centre too.", "The shares of the highest filled and the lowest empty state are means over any states that are degenerate with them. Those within 0.3 eV can differ, since a flatter band nearby can outweigh that state.", "The rest of the states lies in shells that aren't named, such as most elements' outer s, or in no orbital, as between the atoms. Most metals' empty p shells aren't projected on, so their neighbours' counts and shares take in part of that weight.", "The remaining notes are on the crystal's structure and ground state.", "In a crystal of molecules, the gap in r²SCAN+rVV10 was typically 35 to 45% narrower than by G₀W₀ in our tests."], "structure": {"cell": {"a": 6.991, "b": 7.883, "c": 9.474, "alpha": 70.8, "beta": 72, "gamma": 80.54}, "sites": [["N", "2i", 0.2297, 0.3038, 0.3305], ["H", "2i", -0.0079, 0.3066, 0.5315], ["H", "2i", 0.043, 0.532, 0.6423], ["H", "2i", 0.0729, 0.7636, 0.6074], ["H", "2i", 0.1528, 0.2836, 0.1362], ["H", "2i", 0.1593, 0.5646, 0.8906], ["H", "2i", 0.2148, 0.0269, 0.3678], ["H", "2i", 0.2486, 0.0674, 0.9348], ["H", "2i", 0.2707, 0.0812, 0.5182], ["H", "2i", 0.3598, 0.9051, 0.1735], ["H", "2i", 0.4127, 0.2881, 0.1134], ["H", "2i", 0.4585, 0.0935, 0.3397], ["Pd", "2i", 0.384, 0.487, 0.3622], ["C", "2i", 0.0126, 0.3306, 0.4078], ["C", "2i", 0.1975, 0.8231, 0.9047], ["C", "2i", 0.1991, 0.637, 0.9559], ["C", "2i", 0.2519, 0.9218, 0.9809], ["C", "2i", 0.2559, 0.547, 0.0917], ["C", "2i", 0.2633, 0.3474, 0.1593], ["C", "2i", 0.2983, 0.1144, 0.3932], ["C", "2i", 0.3127, 0.8291, 0.1149], ["C", "2i", 0.3158, 0.6418, 0.1716], ["Cl", "2i", 0.4444, 0.2979, 0.6125], ["F", "2i", 0.1391, 0.9125, 0.7738]], "relaxed_in": "r²SCAN+rVV10", "starting_structure": "a measured one from the Crystallography Open Database"}, "values": {"filled_shells": {"N 2p": {"electrons_per_atom": 3.1, "centre_eV": -5.41, "lower_mark_eV": -8.2, "upper_mark_eV": -2.0}, "H 1s": {"electrons_per_atom": 0.7, "centre_eV": -5.76, "lower_mark_eV": -9.9, "upper_mark_eV": -3.2}, "Pd 4d": {"electrons_per_atom": 8.9, "centre_eV": -1.47, "lower_mark_eV": -4.3, "upper_mark_eV": -0.2}, "C 2p": {"electrons_per_atom": 2.9, "centre_eV": -5.13, "lower_mark_eV": -9.2, "upper_mark_eV": -1.4}, "Cl 3p": {"electrons_per_atom": 5.5, "centre_eV": -2.79, "lower_mark_eV": -4.5, "upper_mark_eV": -0.8}, "F 2p": {"electrons_per_atom": 5.3, "centre_eV": -6.27, "lower_mark_eV": -9.5, "upper_mark_eV": -3.5}}, "shares_within_0.3_eV_of_the_valence_band_top_percent": {"Pd 4d": 55, "C 2p": 25, "Cl 3p": 7, "N 2p": 2, "F 2p": 2, "H 1s": 2, "the rest": 7}, "shares_within_0.3_eV_of_the_conduction_band_bottom_percent": {"Pd 4d": 38, "C 2p": 20, "Cl 3p": 12, "N 2p": 9, "H 1s": 4, "the rest": 17}, "shares_of_the_highest_filled_state_percent": {"Pd 4d": 44, "C 2p": 40, "Cl 3p": 8, "F 2p": 3, "N 2p": 1, "H 1s": 1, "the rest": 4}, "shares_of_the_lowest_empty_state_percent": {"Pd 4d": 39, "C 2p": 20, "Cl 3p": 12, "N 2p": 8, "H 1s": 4, "the rest": 17}}, "ground_state": {"method": "r²SCAN+rVV10", "program": "our DFT code", "energy_above_hull_meV_per_atom": 219, "magnetic_order": "none"}, "run_times": {"this_property": ["Our DFT code, r²SCAN+rVV10 single point with density of states (48 atoms, 48 k-points, 504-point k-mesh for the density of states): 1.8 min on 16 vCPUs (AMD EPYC)."]}}